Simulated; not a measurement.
{"formula": "Ca2TaMoO6", "space_group": "P2_1/m", "property": "relaxed structure and formation energy", "method": {"name": "r²SCAN+U (U = 2.7 eV on Mo)", "program": "dft", "known_error": "On oxides and halides with a U in our tests, it missed measured formation enthalpies by 0.03 eV per atom and volumes by 1% on average. Its competing phases and elements may have used any of our builds. Put on one zero, their energies agreed within 0.13 meV per atom in nine of ten, but about one magnetic run in fifty ended in another state."}, "notes": ["The values with spin–orbit coupling rest on a further run, with no atom moved and the spins started along c. All the others leave it out.", "The hull is built from a list of measured and predicted phases of these elements, in the same method. Most of those were relaxed by a learned potential and then loosely by DFT, which in a few left the potential's cell as it was.", "The energies of the metals with a U, and of O₂, F₂ and Cl₂, each have a shift that is fitted to measured formation enthalpies.", "A label such as Ca1 counts that element's sites, in the structure's order.", "The formation energy is relative to fcc Ca, bcc Ta, Mo's fitted energy and O₂'s fitted energy.", "Our list of phases has no other structure of this formula, so none was compared.", "Its gap is called direct or indirect in the zone of the magnetic cell, which is twice as large as the crystal's primitive cell and folds its bands.", "The gap in r²SCAN+U may be too narrow, but a U on Mo or W can also open a gap in a crystal that is really a metal.", "r²SCAN+U can choose the wrong magnetic order, or give one to a crystal that really has none."], "structure": {"cell": {"a": 5.491, "b": 7.855, "c": 5.685, "beta": 90.17}, "sites": [["Ca", "2e", 0.0096, 0.25, 0.5454], ["Ca", "2e", 0.489, 0.25, 0.062], ["Ta", "2a", 0, 0, 0], ["Mo", "2d", 0.5, 0, 0.5], ["O", "2e", 0.6088, 0.25, 0.4551], ["O", "2e", 0.9064, 0.25, 0.9672], ["O", "4f", 0.1874, 0.0508, 0.287], ["O", "4f", 0.2911, 0.0492, 0.8103]], "relaxed_in": "r²SCAN+U (U = 2.7 eV on Mo)", "before_relaxation": {"source": "a calculated one from the Materials Project", "space_group": "P2_1/m", "cell": {"a": 5.575, "b": 7.959, "c": 5.752, "beta": 90.37}, "sites": [["Ca", "2e", 0.0098, 0.25, 0.5438], ["Ca", "2e", 0.4904, 0.25, 0.0621], ["Ta", "2a", 0, 0, 0], ["Mo", "2d", 0.5, 0, 0.5], ["O", "2e", 0.618, 0.25, 0.4517], ["O", "2e", 0.9069, 0.25, 0.9669], ["O", "4f", 0.1868, 0.0524, 0.2858], ["O", "4f", 0.2897, 0.0497, 0.8117]]}}, "values": {"formation_energy_eV_per_atom": -3.076, "energy_above_hull_meV_per_atom": 0, "band_gap_eV": 2.34, "gap_is_direct": false, "least_direct_gap_eV": 2.43, "density_g_per_cm3": 6.14, "volume_Å3_per_atom": 12.26, "magnetic_order": "antiferromagnetic", "kind_of_order_is_decided_in_this_method": true, "net_moment_μB_per_formula_unit": 0.0, "formation_energy_with_spin_orbit_eV_per_atom": -3.075, "band_gap_with_spin_orbit_eV": 2.26, "dimensions_of_bonding": 3, "is_polar": false, "nearest_neighbours_Å": {"Ta–O": 1.97, "Mo–O": 2.07, "Ca–O": 2.26}, "neighbours": {"Ca1 and Ca2": "8 O at 2.26 to 2.77 Å [more O from 3.24 Å]", "Ta": "6 O (4 at 1.97 and 2 at 2.04 Å) [TaO₆ octahedron]", "Mo": "6 O (2 at 2.07 and 4 at 2.14 Å) [MoO₆ octahedron, angles 85 to 95°]", "O1": "2 Mo at 2.07 Å and 2 Ca at 2.26 and 2.33 Å", "O2": "2 Ta at 2.04 Å (149° apart) and 2 Ca at 2.36 and 2.47 Å", "O3 and O4": "1 Ta at 1.97 Å, 1 Mo at 2.14 Å and 3 Ca at 2.36 to 2.77 Å"}, "shortest_distances_of_other_pairs_Å": {"Ca–Mo": 3.17, "Ca–Ta": 3.25, "Ca–Ca": 3.81, "Ta–Ta": 3.93, "Mo–Mo": 3.93, "Ta–Mo": 3.95}, "lowest_mixture_of_other_formulas": [{"formula": "Ca4Ta2O9", "space_group": "P2_1/c", "share_of_atoms": 0.375, "formation_energy_eV_per_atom": -3.431, "structure_is_from": "the Materials Project"}, {"formula": "CaMo2O4", "space_group": "Pnma", "share_of_atoms": 0.35, "formation_energy_eV_per_atom": -2.387, "structure_is_from": "the Materials Project"}, {"formula": "Ca2Ta2O7", "space_group": "P2_1", "share_of_atoms": 0.275, "formation_energy_eV_per_atom": -3.422, "structure_is_by_analogy": true}], "energy_above_that_mixture_meV_per_atom": -13}, "notes_on_the_results": {"notes": ["DFT reaches this structure both by itself and after a learned potential has taken the relaxation's first steps. No distortion of lower symmetry was looked for, except any that an order of spins or orbitals brings, so the crystal may be unstable against one.", "Through its 8 O, Ca1 shares faces with 2 Ta, edges with 4 Ca and 4 Mo, and corners with 6 Ca and 2 Ta. Through its 8 O, Ca2 shares faces with 2 Mo, edges with 4 Ca and 4 Ta, and corners with 6 Ca and 2 Mo. Through its 6 O, Ta shares faces with 2 Ca, edges with 4 Ca, and corners with 2 Ca, 2 Ta (Ta–O–Ta 149°) and 4 Mo. Through its 6 O, Mo shares faces with 2 Ca, edges with 4 Ca, and corners with 2 Ca, 4 Ta and 2 Mo (Mo–O–Mo 143°).", "Occupations of the d shells' natural orbitals, out of 1 for each spin, with U = 2.7 eV on Mo: Mo, majority 0.98, 0.97 × 2, 0.31, 0.28 and minority 0.28, 0.24, 0.15, 0.12, 0.10."]}, "run_times": {"relaxation_and_ground_state": ["The learned potential PET-MAD, first guess at the structure, which DFT may not use (20 atoms): 13 s on 4 vCPUs (AMD EPYC).", "r²SCAN+U single point, 20 runs: from 8 s (20 atoms, 24 k-points, light settings) to 2.0 min (40 atoms, 12 k-points, spin-polarised, light settings) on 4 vCPUs, summing to 12 min.", "r²SCAN+U single point (40 atoms, 90 k-points, spin-polarised): 4 s on one H100 GPU.", "r²SCAN+U search for the lowest filling of the orbitals (20 atoms, 12 k-points, spin-polarised, light settings): 39 s on 4 vCPUs (Intel Xeon 6975P-C).", "r²SCAN+U relaxation (20 atoms, 168 k-points, spin-polarised, 6 steps): 36 s on 16 vCPUs (AMD EPYC).", "r²SCAN+U relaxation, 2 runs (24 k-points, spin-polarised, 5 steps): 25 s (20 atoms) and 2.4 min (40 atoms) on 4 vCPUs (Intel Xeon).", "r²SCAN+U single point with band energies, 2 runs (40 atoms, 90 k-points, spin-polarised): 5 s (bands at 28 k-points) and 6 s (bands at 74 k-points) on one H100 GPU.", "r²SCAN+U single point with band energies (40 atoms, 12 k-points, bands at 12 k-points, spin-polarised): 37 s on 4 vCPUs (AMD EPYC 9R45).", "r²SCAN+U+SOC single point with band energies (40 atoms, 12 k-points, bands at 12 k-points): 18 s on one H100 GPU.", "Together these used 74 vCPU-minutes and 32 s of an H100."]}}